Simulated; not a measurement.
{"material": "amorphous SiO₂/largely crystalline HfO₂ with an oxide layer of 75% Pr and 25% Sr", "family": "dipole layers between amorphous silica and largely crystalline hafnia", "design": {"dopant": "Sr", "codopant": "Pr", "share": 75}, "added_cations_1e14_per_cm2": {"Pr": 5.44, "Sr": 1.81}, "method": "Learned potentials made this structure. NEP89 quenched the two films, and PET-MAD relaxed them, and then, with every mass set to 25 u, melted the middle of the stack at 5000 K, held it at 3200 K for 4.5 ps, cooled it to 1400 K in 9 ps and then to 100 K, and relaxed it. r²SCAN in our DFT code at 500 eV (PAW, Γ point, dipole correction) then relaxed it for up to 12 steps, towards 0.12 eV/Å. Atoms tagged 0 stayed where the potentials put them, and those tagged 2 moved as one body. The undoped stacks' and crystalline oxides' values were calculated beforehand in our DFT code, with the same PAW files. A threshold shift is the vacuum step of a blank, which is the same stack with a layer of HfO₂, less this stack's. The learned potential is poor for open 4f shells, so it melted La in place of Pr, and only the DFT relaxation tells the two apart. There Pr is trivalent, with its 4f electrons held in the core, so their levels are left out of the gap.", "check_against_measurements": "This method missed its check: for six elements, differences between mean shifts were 0.32 V off, where 0.25 was allowed and predicting no change gives 0.44. That supports a large change's direction, and not its size. The other quantities are unchecked. No measured shift was compared for Pr. Measured with Sr alone, in other stacks: the most negative of five caps of unknown dose (Kirsch et al., Applied Physics Letters, 2008), whose shifts were 0.25 to 0.6 V in size (Sivasubramani et al., VLSI Symposium 2007).", "limits": "There is no silicon channel, gate metal or fixed charge, and the layer was put at the interface by hand. The potentials have no explicit long-range electrostatics. PET-MAD's energies favour large dipoles more than r²SCAN's do, so it probably exaggerates differences between layers. The slab's free faces can set its gap. The melt's height is fixed by an assumed volume for each oxide, which the added thickness mostly repeats.", "note": "This is one small glass. Its step scatters from glass to glass by 0.6 to 1.2 V, depending on the layer, so only the mean of many is a prediction. A state's shares are as our DFT code divides it among the atoms, and another division would give other shares.", "caution": "Some of these results are doubtful; see the notes after them.", "zero_of_the_shifts": "The blank only adds HfO₂ to HfO₂, which should shift nothing, yet its vacuum step lies 0.26 ± 0.05 V from that of the stack with no layer, for an unknown cause. So the zero of these shifts is unsure by about that much, and those from the blank were mostly more negative than the measured ones.", "threshold_shift_of_all_cells_V": {"mean": -0.801, "standard_error": 0.067, "cells": 128, "mean_from_the_stack_with_no_layer": -0.536}, "r2SCAN": {"vacuum_step_hafnia_less_silica_eV": -0.16, "slab_gap_eV": 4.185, "highest_filled_state_shares": {"Si": 0.01, "O": 0.96, "Hf": 0.02, "Pr": 0.01, "Sr": 0.0}, "lowest_empty_state_shares": {"Si": 0.36, "O": 0.62, "Hf": 0.0, "Pr": 0.02, "Sr": 0.01}, "threshold_shift_V": -0.462, "largest_force_left_eV_per_angstrom": 0.113, "dopants": {"Pr": {"effective_coordination_number": 5.11, "oxygen_bond_angstrom": 2.411, "share_of_its_oxygens_on_Si": 0.69, "share_of_its_oxygens_on_Hf": 0.42}, "Sr": {"effective_coordination_number": 5.36, "oxygen_bond_angstrom": 2.535, "share_of_its_oxygens_on_Si": 0.64, "share_of_its_oxygens_on_Hf": 0.36}}, "Si_O_Si_bridges": 41, "oxygens_on_one_Si": 16, "O_O_bonds": 0}, "structure_from_the_learned_potentials": {"cell_angstrom": [10.5, 10.5, 30.0], "elements": "Si O O Si Si O O O O Si O O O Si O Si O Si O O O O Si O Si Si Si Si O O Si O O O Si Si Si Si O O O O Si O O O Si O O O O O O O O Si O O O O O O O O O Si O Si O Si O Si O O O Hf O O Hf O Hf Hf Hf O O Hf Hf O Hf O O O Hf O Hf O O O O O Hf Hf O O Hf O Hf O O O O O O Hf Hf O O Hf O O O O O Hf O Hf O O O Hf O Hf O O O Hf Hf O O Hf O O O O O O O Pr Pr O Pr O O O Sr Sr O O O O Pr Pr Pr", "tags": "0111101011101010110111000111001100110100100001010011111111011110001000012122112121212112222112111121222122111121111221221211222222122112121121211111111111111111111", "positions_angstrom": [[6.169, 8.598, 8.763], [1.376, 0.275, 13.622], [9.972, 3.241, 9.912], [0.442, 1.615, 13.758], [9.988, 8.274, 12.234], [3.147, 6.063, 7.004], [3.734, 3.208, 15.726], [7.966, 6.501, 6.26], [5.61, 8.0, 10.169], [7.369, 9.711, 13.268], [9.132, 3.685, 16.666], [3.481, 0.656, 8.424], [10.44, 7.499, 13.696], [1.668, 5.991, 7.694], [6.319, 8.586, 12.675], [1.436, 3.488, 6.395], [7.559, 5.623, 19.792], [2.016, 9.821, 12.148], [7.749, 8.847, 8.954], [4.183, 3.08, 12.132], [5.107, 1.188, 10.43], [2.464, 8.931, 10.666], [9.06, 3.06, 6.74], [9.16, 4.525, 7.385], [2.323, 1.757, 8.611], [8.397, 1.628, 11.766], [0.429, 5.95, 13.731], [1.342, 7.936, 10.099], [2.502, 4.258, 5.382], [5.231, 5.897, 5.604], [9.107, 8.163, 9.451], [7.698, 3.118, 11.781], [0.892, 1.212, 9.133], [1.892, 6.64, 9.174], [5.8, 7.386, 11.682], [8.951, 5.136, 15.892], [6.396, 6.218, 6.748], [3.314, 7.221, 13.492], [6.425, 4.864, 7.685], [9.197, 1.808, 7.774], [1.308, 2.968, 13.79], [5.918, 7.503, 7.603], [6.14, 3.351, 7.108], [2.119, 2.193, 7.059], [5.834, 2.175, 8.178], [2.913, 2.634, 9.901], [3.899, 4.96, 6.031], [10.239, 5.034, 12.605], [10.445, 3.09, 5.8], [4.702, 3.563, 6.359], [4.325, 6.83, 12.235], [7.16, 10.035, 14.835], [0.596, 7.129, 11.304], [9.749, 1.717, 12.66], [6.716, 6.033, 11.706], [3.822, 1.862, 11.163], [6.368, 2.985, 15.138], [8.84, 0.98, 10.297], [7.493, 2.953, 6.225], [0.016, 5.379, 15.221], [8.836, 7.839, 11.031], [0.121, 8.711, 9.235], [2.614, 8.68, 13.234], [9.209, 6.753, 8.592], [0.376, 6.528, 6.773], [5.028, 0.92, 8.842], [7.316, 0.603, 12.414], [9.854, 1.72, 9.256], [5.696, 10.062, 8.342], [9.309, 6.097, 7.143], [1.32, 4.409, 7.754], [5.213, 3.117, 16.321], [7.332, 10.084, 22.801], [9.088, 3.407, 20.838], [2.078, 2.349, 24.566], [5.582, 3.72, 23.091], [5.177, 6.549, 19.575], [5.556, 4.456, 17.219], [3.834, 6.304, 24.194], [5.675, 8.687, 21.022], [2.082, 3.719, 23.093], [5.256, 0.156, 18.367], [9.081, 8.97, 23.094], [7.387, 0.588, 18.678], [5.584, 5.158, 24.617], [7.33, 1.97, 20.426], [0.47, 7.509, 20.512], [7.33, 7.558, 22.609], [0.334, 6.305, 24.194], [0.329, 7.557, 22.609], [9.081, 7.6, 24.567], [7.672, 8.366, 18.747], [1.963, 10.158, 18.97], [5.583, 10.409, 24.616], [1.874, 4.783, 19.293], [5.439, 1.039, 20.294], [10.434, 5.776, 19.713], [0.37, 3.403, 18.796], [2.079, 7.599, 24.569], [2.043, 9.511, 17.006], [2.081, 8.969, 23.095], [7.333, 6.305, 24.193], [3.826, 7.557, 22.61], [9.044, 9.771, 16.919], [0.332, 1.056, 24.191], [0.332, 10.083, 22.803], [0.229, 2.061, 20.431], [3.765, 3.862, 19.235], [2.0, 1.005, 20.635], [2.357, 6.497, 20.188], [0.328, 2.307, 22.607], [5.582, 1.721, 17.121], [2.101, 5.28, 17.412], [9.047, 4.54, 18.793], [7.209, 7.481, 20.41], [9.082, 10.408, 24.617], [3.825, 2.307, 22.608], [5.734, 4.615, 19.202], [0.333, 4.834, 22.804], [2.082, 10.408, 24.618], [1.944, 3.503, 20.981], [5.579, 2.35, 24.562], [2.05, 8.855, 20.967], [3.886, 7.816, 20.53], [2.084, 5.157, 24.618], [3.832, 1.056, 24.192], [9.079, 2.35, 24.563], [3.832, 4.834, 22.803], [5.579, 7.6, 24.565], [9.082, 3.721, 23.091], [9.031, 0.803, 20.643], [7.332, 1.057, 24.19], [3.831, 10.083, 22.804], [0.202, 0.756, 18.735], [5.553, 9.132, 17.112], [5.581, 8.971, 23.092], [3.693, 2.185, 20.42], [7.327, 2.309, 22.606], [5.676, 3.497, 20.942], [9.09, 9.888, 19.042], [9.083, 5.159, 24.617], [9.065, 8.465, 20.893], [7.333, 4.836, 22.801], [3.425, 1.132, 18.586], [3.801, 9.112, 19.052], [8.865, 9.112, 13.183], [10.299, 1.362, 15.26], [8.83, 5.009, 10.805], [0.468, 9.527, 15.51], [7.393, 3.257, 18.851], [7.971, 1.46, 16.318], [0.352, 8.693, 18.957], [2.087, 6.008, 13.522], [2.874, 0.687, 11.731], [1.886, 4.173, 11.696], [3.556, 7.45, 17.064], [4.109, 7.115, 14.849], [0.402, 9.559, 11.822], [7.831, 5.477, 14.804], [8.794, 6.05, 17.252], [6.084, 4.238, 13.278], [1.541, 3.417, 16.154], [7.344, 8.122, 16.38]]}, "structure_after_r2SCAN": {"cell_angstrom": [10.5, 10.5, 30.0], "elements": "Si O O Si Si O O O O Si O O O Si O Si O Si O O O O Si O Si Si Si Si O O Si O O O Si Si Si Si O O O O Si O O O Si O O O O O O O O Si O O O O O O O O O Si O Si O Si O Si O O O Hf O O Hf O Hf Hf Hf O O Hf Hf O Hf O O O Hf O Hf O O O O O Hf Hf O O Hf O Hf O O O O O O Hf Hf O O Hf O O O O O Hf O Hf O O O Hf O Hf O O O Hf Hf O O Hf O O O O O O O Pr Pr O Pr O O O Sr Sr O O O O Pr Pr Pr", "tags": "0111101011101010110111000111001100110100100001010011111111011110001000012122112121212112222112111121222122111121111221221211222222122112121121211111111111111111111", "positions_angstrom": [[6.169, 8.598, 8.763], [1.353, 0.183, 13.52], [9.982, 3.224, 9.917], [0.313, 1.451, 13.64], [9.916, 8.154, 12.193], [3.147, 6.063, 7.004], [3.573, 2.771, 15.447], [7.966, 6.501, 6.26], [5.557, 7.972, 10.108], [7.24, 9.553, 13.142], [8.981, 3.384, 16.358], [3.481, 0.656, 8.424], [10.332, 7.361, 13.661], [1.668, 5.991, 7.694], [6.2, 8.385, 12.619], [1.436, 3.488, 6.395], [7.419, 5.145, 19.505], [1.973, 9.741, 12.135], [7.749, 8.847, 8.954], [4.065, 3.053, 12.123], [5.086, 1.205, 10.427], [2.423, 8.893, 10.662], [9.06, 3.06, 6.74], [9.16, 4.525, 7.385], [2.323, 1.757, 8.611], [8.243, 1.49, 11.681], [0.311, 5.805, 13.616], [1.3, 7.904, 10.099], [2.502, 4.258, 5.382], [5.231, 5.897, 5.604], [9.088, 8.14, 9.451], [7.564, 2.989, 11.707], [0.892, 1.212, 9.133], [1.892, 6.64, 9.174], [5.662, 7.254, 11.568], [8.826, 4.87, 15.683], [6.396, 6.218, 6.748], [3.226, 7.03, 13.306], [6.425, 4.864, 7.685], [9.197, 1.808, 7.774], [1.103, 2.843, 13.575], [5.918, 7.503, 7.603], [6.14, 3.351, 7.108], [2.119, 2.193, 7.059], [5.834, 2.175, 8.178], [2.911, 2.631, 9.878], [3.899, 4.96, 6.031], [10.082, 4.971, 12.461], [10.445, 3.09, 5.8], [4.702, 3.563, 6.359], [4.132, 6.74, 11.956], [7.004, 9.897, 14.686], [0.552, 7.06, 11.271], [9.538, 1.483, 12.652], [6.561, 5.895, 11.567], [3.77, 1.819, 11.159], [6.244, 2.616, 14.871], [8.798, 0.943, 10.217], [7.493, 2.953, 6.225], [-0.101, 5.148, 15.059], [8.778, 7.706, 10.992], [0.092, 8.704, 9.244], [2.551, 8.533, 13.211], [9.209, 6.753, 8.592], [0.376, 6.528, 6.773], [5.028, 0.92, 8.842], [7.173, 0.381, 12.195], [9.854, 1.72, 9.256], [5.696, 10.062, 8.342], [9.309, 6.097, 7.143], [1.32, 4.409, 7.754], [5.053, 2.674, 16.022], [7.207, 9.571, 22.473], [8.972, 2.935, 20.49], [1.953, 1.835, 24.239], [5.457, 3.207, 22.764], [5.043, 6.068, 19.249], [5.394, 4.021, 16.918], [3.709, 5.79, 23.866], [5.551, 8.196, 20.705], [1.956, 3.205, 22.766], [5.121, -0.313, 18.037], [8.956, 8.457, 22.766], [7.264, 0.139, 18.352], [5.459, 4.645, 24.29], [7.2, 1.493, 20.09], [0.343, 7.034, 20.196], [7.205, 7.045, 22.282], [0.209, 5.792, 23.866], [0.204, 7.044, 22.282], [8.956, 7.086, 24.24], [7.526, 7.939, 18.436], [1.851, 9.663, 18.705], [5.458, 9.895, 24.289], [1.764, 4.332, 19.019], [5.319, 0.554, 19.971], [10.321, 5.294, 19.433], [0.275, 2.951, 18.431], [1.954, 7.085, 24.242], [1.985, 9.034, 16.756], [1.956, 8.456, 22.768], [7.208, 5.792, 23.866], [3.701, 7.044, 22.283], [8.957, 9.373, 16.623], [0.207, 0.542, 23.864], [0.206, 9.57, 22.476], [0.122, 1.589, 20.096], [3.642, 3.385, 18.944], [1.877, 0.52, 20.347], [2.223, 6.01, 19.96], [0.203, 1.794, 22.28], [5.435, 1.293, 16.826], [2.018, 4.935, 17.179], [8.923, 4.104, 18.519], [7.085, 7.014, 20.082], [8.956, 9.895, 24.29], [3.7, 1.794, 22.28], [5.603, 4.144, 18.887], [0.208, 4.321, 22.477], [1.957, 9.894, 24.29], [1.807, 3.007, 20.659], [5.454, 1.837, 24.235], [1.925, 8.378, 20.636], [3.767, 7.328, 20.213], [1.959, 4.644, 24.291], [3.707, 0.543, 23.864], [8.954, 1.837, 24.236], [3.707, 4.32, 22.476], [5.454, 7.086, 24.238], [8.957, 3.208, 22.764], [8.907, 0.333, 20.324], [7.207, 0.543, 23.863], [3.706, 9.57, 22.476], [0.1, 0.288, 18.437], [5.412, 8.672, 16.794], [5.456, 8.458, 22.765], [3.57, 1.692, 20.097], [7.202, 1.796, 22.279], [5.57, 3.002, 20.611], [8.973, 9.42, 18.743], [8.958, 4.645, 24.29], [8.935, 7.984, 20.575], [7.208, 4.322, 22.474], [3.294, 0.654, 18.292], [3.702, 8.645, 18.764], [8.751, 8.959, 13.119], [10.268, 1.161, 15.17], [8.64, 4.935, 10.747], [0.4, 9.316, 15.295], [7.284, 2.783, 18.494], [7.834, 1.16, 16.151], [0.215, 8.222, 18.648], [1.955, 5.872, 13.379], [2.838, 0.614, 11.667], [1.686, 4.072, 11.509], [3.504, 7.008, 16.769], [4.159, 6.686, 14.54], [0.335, 9.447, 11.82], [7.706, 5.293, 14.615], [8.657, 5.73, 17.054], [5.926, 4.129, 13.208], [1.394, 3.12, 15.927], [7.288, 7.788, 16.054]]}, "notes_on_the_results": {"known_limit": "Where our DFT code holds a lanthanide's 4f shell in the core, it uses pslibrary's PAW files with an added f projector. That projector was set by agreement with VASP, so a repeat in VASP isn't wholly independent. "}, "run_times": ["melt and quench of 2 cells with the learned potential PET-MAD, 64 runs (163 atoms): 2,326 to 5,967 s each on 4 vCPUs (AMD EPYC, Intel Xeon).", "r²SCAN relaxation in our DFT code, 128 runs (163 atoms): 181 to 1,067 s each on 16 vCPUs (AMD EPYC, Intel Xeon).", "HSE06 single point in our DFT code, 4 runs (163 atoms): 485 to 1,467 s each on 16 vCPUs (AMD EPYC, Intel Xeon)."]}